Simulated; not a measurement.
{"formula": "Fe2Rh3Pt4", "space_group": "C2/m", "property": "electric field gradients and quadrupole couplings", "method": {"name": "r²SCAN", "program": "dft", "known_error": "These runs use the DFT code's usual PAW data, as the ground state did."}, "notes": ["The gradients are for atoms at rest. Vzz is the tensor's principal value of largest size. A site's number counts its element's sites in the structure's order.", "Spin–orbit coupling is left out, which can move the gradients at and beside Pt. In our tests it moved some heavy elements' by next to nothing, and Bi's in Bi₂Se₃ by over half.", "The gradients are those of the magnetic state, whose order, uneven filling of the orbitals or slight distortion can give a site a gradient or an asymmetry that the structure's symmetry forbids. Where it makes a site's atoms differ, the largest is given.", "The remaining notes are on the crystal's structure and ground state.", "r²SCAN puts the magnetic metals Cr, Fe and Co too low in energy beside many of their compounds, so one that has been made can seem unstable, most of all where that element is among its competing phases.", "The magnetic orders were compared without spin–orbit coupling, which is strong on Rh, and can change which is lowest.", "r²SCAN can give a metal moments that are too large, or that the real one lacks, and can choose the wrong order."], "caution": "Some of these results are doubtful; see the notes after them.", "structure": {"cell": {"a": 8.606, "b": 3.86, "c": 8.144, "beta": 108.69}, "sites": [["Fe", "4i", 0.3328, 0, 0.7754], ["Rh", "2a", 0, 0, 0], ["Rh", "4i", 0.3324, 0, 0.4494], ["Pt", "4i", 0.0003, 0, 0.6701], ["Pt", "4i", 0.3336, 0, 0.1092]], "relaxed_in": "r²SCAN", "starting_structure": "a calculated one from the Alexandria database"}, "values": {"sites": {"Fe": {"Vzz_1e21_V_per_m2": -0.97, "asymmetry": 0.61}, "Rh1": {"Vzz_1e21_V_per_m2": -2.55, "asymmetry": 0.28}, "Rh2": {"Vzz_1e21_V_per_m2": -3.37, "asymmetry": 0.61}, "Pt1": {"Vzz_1e21_V_per_m2": 2.8, "asymmetry": 0.59, "Vzz_axis": "at 42° to its shortest bond (to Rh)"}, "Pt2": {"Vzz_1e21_V_per_m2": 2.1, "asymmetry": 0.18, "Vzz_axis": "along its bonds to Fe and Rh"}}}, "ground_state": {"method": "r²SCAN", "program": "dft", "energy_above_hull_meV_per_atom": 49, "magnetic_order": "antiferromagnetic"}, "notes_on_the_results": {"notes": ["By Löwdin's projections in the DFT code, Pt1's d orbitals hold 8.95 electrons, and dxy + dx²−y² − (dxz + dyz)/2 − dz² is −0.03, with z along the axis of Vzz; Pt2's d orbitals hold 8.97 electrons, and dxy + dx²−y² − (dxz + dyz)/2 − dz² is −0.05, with z along the axis of Vzz. These counts move charge from anions to cations, so they compare only between sites with like neighbours, and to about 0.03 electron. A positive imbalance makes Vzz more positive, but uneven p orbitals, which aren't counted, often outweigh it.", "The gradient at Pt1 and Pt2 is what is left of large parts that cancel.", "At Fe, Rh1 and Rh2, a coarser mesh of k-points may change the gradient by up to a quarter, or by 0.04 × 10²¹ V/m² where it is small.", "We haven't compared a gradient at Pt1 and Pt2 with measurement, so the known error doesn't cover it."]}, "run_times": {"this_property": ["r²SCAN single point with electric field gradients (18 atoms, 784 k-points, spin-polarised): 3.4 min on 16 vCPUs (Intel Xeon).", "r²SCAN single point with electric field gradients on a coarser k-mesh as a check (18 atoms, 400 k-points, spin-polarised): 1.9 min on 16 vCPUs (Intel Xeon).", "r²SCAN single point (18 atoms, 405 k-points, spin-polarised): 88 s on 16 vCPUs (AMD EPYC).", "Together these used 1.8 vCPU-hours."]}}